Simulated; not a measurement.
{"formula": "C5H6N4", "space_group": "P-1", "property": "relaxed structure and formation energy", "method": {"name": "r²SCAN+rVV10", "program": "dft", "known_error": "On molecular and organic crystals with hydrogen in our tests, none with a Hubbard U, it put 14 formation energies 0.1 eV per atom below their measured enthalpies, and made volumes 5% too small, on average. Its competing phases and elements may have used any of our builds. Put on one zero, their energies agreed within 0.13 meV per atom in nine of ten, but about one magnetic run in fifty ended in another state."}, "notes": ["The hull is built from a list of measured and predicted phases of these elements, in the same method. Most of those were relaxed by a learned potential and then loosely by DFT, which in a few left the potential's cell as it was.", "The formation energy leaves out zero-point energy, which matters with so much hydrogen, and in our tests those of compounds rich in N–H bonds lay 0.06 to 0.19 eV per atom below their measured enthalpies.", "The cohesive energy is relative to free atoms, and not to free molecules.", "An organic compound can lie far above the hull and still keep, since its bonds change only over high barriers.", "A label such as C1 counts that element's sites, in the structure's order.", "The formation energy is relative to graphite, H₂ molecules and N₂ molecules.", "Our list of phases has no other structure of this formula, so none was compared.", "In a crystal of molecules, the gap in r²SCAN+rVV10 was typically 35 to 45% narrower than by G₀W₀ in our tests."], "structure": {"cell": {"a": 5.395, "b": 6.936, "c": 7.563, "alpha": 86.26, "beta": 73.18, "gamma": 81.88}, "sites": [["C", "2i", -0.0024, 0.3385, 0.2456], ["C", "2i", 0.0129, 0.7292, 0.5598], ["C", "2i", 0.0189, 0.8333, 0.2139], ["C", "2i", 0.2036, 0.1256, 0.6397], ["C", "2i", 0.2398, 0.7406, 0.2565], ["H", "2i", 0.0186, 0.8681, 0.0726], ["H", "2i", 0.2318, 0.5046, 0.9], ["H", "2i", 0.3608, 0.2659, 0.1691], ["H", "2i", 0.3829, 0.0477, 0.6603], ["H", "2i", 0.3863, 0.5605, 0.6684], ["H", "2i", 0.423, 0.7084, 0.1498], ["N", "2i", 0.2076, 0.177, 0.4658], ["N", "2i", 0.2149, 0.3275, 0.1149], ["N", "2i", 0.233, 0.5876, 0.7821], ["N", "2i", 0.2384, 0.6868, 0.4297]], "relaxed_in": "r²SCAN+rVV10", "before_relaxation": {"source": "a measured one from the Crystallography Open Database", "space_group": "P-1", "cell": {"a": 5.558, "b": 7.259, "c": 7.726, "alpha": 84.43, "beta": 71.91, "gamma": 80.16}, "sites": [["C", "2i", 0.0026, 0.3456, 0.252], ["C", "2i", 0.0075, 0.7253, 0.5567], ["C", "2i", 0.0228, 0.8289, 0.219], ["C", "2i", 0.1959, 0.1348, 0.6412], ["C", "2i", 0.2345, 0.735, 0.2614], ["H", "2i", 0.0282, 0.8649, 0.0991], ["H", "2i", 0.2361, 0.5747, 0.883], ["H", "2i", 0.3351, 0.2601, 0.1555], ["H", "2i", 0.3431, 0.074, 0.6672], ["H", "2i", 0.3513, 0.5468, 0.6842], ["H", "2i", 0.3867, 0.7057, 0.1688], ["N", "2i", 0.2087, 0.1865, 0.4661], ["N", "2i", 0.2119, 0.32, 0.1178], ["N", "2i", 0.224, 0.5879, 0.7742], ["N", "2i", 0.2249, 0.684, 0.4368]]}}, "values": {"formation_energy_eV_per_atom": -0.035, "energy_above_hull_meV_per_atom": 177, "cohesive_energy_eV_per_atom": 4.82, "band_gap_eV": 3.06, "gap_is_direct": true, "least_direct_gap_eV": 3.06, "density_g_per_cm3": 1.51, "volume_Å3_per_atom": 8.94, "magnetic_order": "none", "dimensions_of_bonding": 0, "is_polar": false, "nearest_neighbours_Å": {"H–N": 1.01, "C–H": 1.08, "C–N": 1.29}, "neighbours": {"C1 and C2": "2 N at 1.29 to 1.35 Å (123 to 126° apart) and 1 C at 1.50 Å", "C3": "1 H at 1.08 Å and 2 C at 1.38 and 1.39 Å (C–C–C 117°)", "C4 and C5": "1 H at 1.09 Å, 1 N at 1.33 to 1.34 Å and 1 C at 1.38 to 1.39 Å (N–C–C 122°)", "H1, H4 and H6": "1 C at 1.08 to 1.09 Å", "H2": "1 N at 1.03 Å, facing 1 N at 1.96 Å (N–H···N 174°)", "H3": "1 N at 1.02 Å, facing 1 N at 2.23 Å (N–H···N 112°)", "H5": "1 N at 1.01 Å, facing 1 N at 2.43 Å (N–H···N 137°)", "N1 and N4": "2 C at 1.33 to 1.34 Å (116 to 117° apart)", "N2": "1 H at 1.02 Å and 1 C at 1.29 Å", "N3": "2 H at 1.01 and 1.03 Å (118° apart) and 1 C at 1.35 Å"}, "lowest_mixture_of_other_formulas": [{"formula": "C3H6N6", "space_group": "P2_1/c", "share_of_atoms": 0.5, "formation_energy_eV_per_atom": -0.23}, {"formula": "NH3", "space_group": "P2_13", "share_of_atoms": 0.267, "formation_energy_eV_per_atom": -0.365, "structure_is_from": "the Materials Project"}, {"formula": "C", "share_of_atoms": 0.233}], "energy_above_that_mixture_meV_per_atom": 177}, "measured": ["Measured at 295 K: a = 5.558 Å, b = 7.259 Å, c = 7.726 Å, α = 84.43°, β = 71.91° and γ = 80.16° (Safin et al., CrystEngComm, 2015; COD 7219471). The relaxed volume is 8.1% smaller. In the measured cell, the relaxed fractional coordinates put every atom but H within 0.09 Å of its measured place, and every H within 0.52 Å. A measured place of H is often rough, above all where it was found with X-rays, which hardly see H and put it too near the atom that it is bonded to. One C atom's 2 nearest N in the measured crystal lie at a mean of 1.30 Å, and in the relaxed one the same atoms lie at a mean of 1.33 Å. Either the calculation or the measurement may be at fault, since published coordinates are often much less sure than the cell.", "Measured: volume 9.72 Å³/atom (295 K, diffraction)."], "notes_on_the_results": {"notes": ["DFT reaches this structure both by itself and after a learned potential has taken the relaxation's first steps. No distortion of lower symmetry was looked for, except any that an order of spins or orbitals brings, so the crystal may be unstable against one.", "Its volume ends 8% smaller than in the measured structure from which it began. The calculation leaves out thermal and zero-point expansion.", "The strongest bonds, judged by their lengths, form separate C₅H₆N₄ groups, and the shortest contact between those is H–N at 1.96 Å. Between atoms other than H it is N–N at 2.99 Å.", "No moments survive from a start with parallel spins.", "The band gap is direct, at the zone-boundary point k = (0.5, 0, 0). Here k is in the reciprocal axes of the conventional cell."]}, "run_times": {"relaxation_and_ground_state": ["The learned potential PET-MAD, first guess at the structure, which DFT may not use (30 atoms): 30 s on 4 vCPUs (AMD EPYC).", "r²SCAN+rVV10 single point, 2 runs (30 atoms, 36 k-points, spin-polarised): 7 to 10 s each on 16 vCPUs.", "r²SCAN+rVV10 relaxation, 5 runs (30 atoms): from 7 s (40 k-points, 2 steps) to 17 s (36 k-points, 15 steps) on 16 vCPUs (AMD EPYC), summing to 61 s.", "r²SCAN+rVV10 single point with band energies, 2 runs (30 atoms, 40 k-points): 6 s (bands at 39 k-points) and 8 s (bands at 156 k-points) on 16 vCPUs.", "Together these used 27 vCPU-minutes."]}}